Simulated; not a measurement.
{"formula": "FeCoNiPt", "space_group": "Pmmm", "property": "relaxed structure and formation energy", "method": {"name": "r²SCAN", "program": "dft", "known_error": "On magnetic metals in our tests, it missed measured formation enthalpies by 0.08 eV per atom and volumes by 2% on average. Its competing phases and elements may have used any of our builds. Put on one zero, their energies agreed within 0.13 meV per atom in nine of ten, but about one magnetic run in fifty ended in another state."}, "notes": ["A learned potential took the relaxation's first steps, and DFT finished it. No distortion of lower symmetry was looked for, except any that an order of spins or orbitals brings, so the crystal may be unstable against one.", "The values with spin–orbit coupling rest on a further run, with no atom moved and the spins started along c. All the others leave it out.", "The hull is built from a list of measured and predicted phases of these elements, in the same method. Most of those were relaxed by a learned potential and then loosely by DFT, which in a few left the potential's cell as it was.", "In our tests the cohesive energies of 22 transition metals missed by 0.4 eV per atom on average, and a compound carries its elements' errors in proportion.", "The states at the Fermi level are averaged over about 0.1 eV.", "Our list of phases has no other structure of this formula, so none was compared.", "r²SCAN puts the magnetic metals Cr, Fe and Co too low in energy beside many of their compounds, so one that has been made can seem unstable, most of all where that element is among its competing phases. In our tests, the formation energies of CoSb, Co₂P, Zr₂Co, HfCo₂, FeGe, FeSi and Cr₃Si lay about 0.1 to 0.2 eV per atom above measured ones, but those of Pt's alloys with Cr or Fe (CrPt₃, FePt, FePt₃ and Fe₃Pt) lay about as far below.", "r²SCAN can give a metal moments that are too large, or that the real one lacks, and can choose the wrong order."], "structure": {"cell": {"a": 3.609, "b": 3.665, "c": 3.723}, "sites": [["Fe", "1a", 0, 0, 0], ["Co", "1f", 0.5, 0.5, 0], ["Ni", "1d", 0.5, 0, 0.5], ["Pt", "1g", 0, 0.5, 0.5]], "relaxed_in": "r²SCAN", "before_relaxation": {"source": "a calculated one from the Alexandria database", "space_group": "Pmmm", "cell": {"a": 3.653, "b": 3.672, "c": 3.738}, "sites": [["Fe", "1a", 0, 0, 0], ["Co", "1f", 0.5, 0.5, 0], ["Ni", "1d", 0.5, 0, 0.5], ["Pt", "1g", 0, 0.5, 0.5]]}}, "values": {"formation_energy_eV_per_atom": -0.221, "energy_above_hull_meV_per_atom": 5, "cohesive_energy_eV_per_atom": 5.15, "band_gap_eV": 0.0, "states_at_fermi_level_per_eV_per_atom": 0.5, "unenhanced_sommerfeld_coefficient_mJ_per_K2_per_mol_of_atoms": 1.17, "density_g_per_cm3": 12.43, "volume_Å3_per_atom": 12.31, "magnetic_order": "ferromagnetic", "kind_of_order_is_decided_in_this_method": true, "net_moment_μB_per_formula_unit": 6.03, "formation_energy_with_spin_orbit_eV_per_atom": -0.218, "band_gap_with_spin_orbit_eV": 0.0, "states_at_fermi_level_with_spin_orbit_per_eV_per_atom": 0.5, "dimensions_of_bonding": 3, "is_polar": false, "nearest_neighbours_Å": {"Fe–Co": 2.57, "Ni–Pt": 2.57}, "neighbours": {"Fe": "4 Co at 2.57 Å, 4 Ni at 2.59 Å and 4 Pt at 2.61 Å [cuboctahedron]", "Co": "4 Fe at 2.57 Å, 4 Pt at 2.59 Å and 4 Ni at 2.61 Å [cuboctahedron]", "Ni": "4 Pt at 2.57 Å, 4 Fe at 2.59 Å and 4 Co at 2.61 Å [cuboctahedron]", "Pt": "4 Ni at 2.57 Å, 4 Co at 2.59 Å and 4 Fe at 2.61 Å [cuboctahedron]"}, "shortest_distances_of_other_pairs_Å": {"Fe–Fe": 3.61, "Co–Co": 3.61, "Ni–Ni": 3.61, "Pt–Pt": 3.61}, "lowest_mixture_of_other_formulas": [{"formula": "FeNi2Pt", "space_group": "P4/mmm", "share_of_atoms": 0.5, "formation_energy_eV_per_atom": -0.242, "structure_is_from": "Alexandria"}, {"formula": "FeCo", "space_group": "Pm-3m", "share_of_atoms": 0.167, "formation_energy_eV_per_atom": -0.219, "structure_is_from": "the Materials Project"}, {"formula": "Co3Pt", "space_group": "P6_3/mmc", "share_of_atoms": 0.167, "formation_energy_eV_per_atom": -0.117, "structure_is_from": "the Materials Project"}, {"formula": "FeCoPt2", "space_group": "P4/mmm", "share_of_atoms": 0.167, "formation_energy_eV_per_atom": -0.293, "structure_is_from": "OQMD"}], "energy_above_that_mixture_meV_per_atom": 5}, "measured": ["Measured on Fe0.25Co0.25Ni0.25Pt0.25 (alloy, Fm-3m): saturation moment per atom 1.464 μB (magnetization isotherm at 50 K).", "Measured on Fe0.25Co0.25Ni0.25Pt0.25 (alloy, Fm-3m): saturation moment per atom 1.456 μB (50 K, isothermal magnetization curve)."], "notes_on_the_results": {"notes": ["The formation energy is relative to ferromagnetic bcc Fe, ferromagnetic fcc Co (lower in r²SCAN than its usual form), ferromagnetic fcc Ni and fcc Pt."]}, "run_times": {"relaxation_and_ground_state": ["The learned potential PET-OMat, first guess at the structure, which DFT may not use (4 atoms): 9 s on 4 vCPUs (AMD EPYC).", "r²SCAN single point, 14 runs: from 7 s (4 atoms, 200 k-points, spin-polarised) to 34 s (8 atoms, 448 k-points, spin-polarised, light settings) on 4 vCPUs (AMD EPYC), summing to 4.7 min.", "r²SCAN single point, 3 runs (8 atoms, spin-polarised): from 13 s (448 k-points, light settings) to 16 s (900 k-points) on 16 vCPUs (AMD EPYC), summing to 43 s.", "r²SCAN relaxation (4 atoms, 700 k-points, spin-polarised, 6 steps): 29 s on 4 vCPUs (AMD EPYC).", "r²SCAN relaxation, 4 runs (spin-polarised): from 17 s (8 atoms, 900 k-points, 4 steps) to 37 s (4 atoms, 4,056 k-points, 6 steps) on 16 vCPUs (AMD EPYC), summing to 1.7 min.", "r²SCAN single point with band energies (4 atoms, 4,056 k-points, bands at 667 k-points, spin-polarised): 20 s on 16 vCPUs (AMD EPYC).", "r²SCAN single point with density of states (4 atoms, 2,662 k-points, spin-polarised): 18 s on 16 vCPUs (AMD EPYC).", "r²SCAN+SOC single point with density of states (4 atoms, 2,662 k-points): 25 s on 16 vCPUs (AMD EPYC).", "Together these used 77 vCPU-minutes."]}}